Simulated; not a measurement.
{"formula": "In2TeSe2", "space_group": "I4_1md", "property": "electric field gradients and quadrupole couplings", "method": {"name": "r²SCAN+rVV10", "program": "dft", "known_error": "In our tests on 74 crystals, 83 quadrupole couplings of various elements lay typically 10% from the measured ones, and within 25% four times in five, though small ones can be far off."}, "notes": ["The gradients are for atoms at rest. Vzz is the tensor's principal value of largest size. A coupling is the size of eQVzz/h, for the isotope's tabulated quadrupole moment Q (Stone, IAEA, INDC(NDS)-0833, 2021).", "Spin–orbit coupling is left out, which can move the gradients at and beside In and Te. In our tests it moved some heavy elements' by next to nothing, and Bi's in Bi₂Se₃ by over half.", "The remaining notes are on the crystal's structure and ground state.", "The gap in r²SCAN+rVV10 is typically 20 to 30% too narrow, by our tests.", "With spin–orbit coupling a gap in r²SCAN+rVV10 is usually too narrow, so it needn't be nearer the real one than the gap without."], "values": {"sites": {"In": {"Vzz_1e21_V_per_m2": -8.9, "asymmetry": 0.38, "Vzz_axis": "towards a neighbouring Te", "isotope": "115In", "quadrupole_coupling_size_MHz": 166, "highest_NQR_line_MHz": 27.4}, "Te": {"Vzz_1e21_V_per_m2": -55.4, "asymmetry": 0.24}, "Se": {"Vzz_1e21_V_per_m2": -6.99, "asymmetry": 0.4}}}, "structure": {"cell": {"a": 7.698, "c": 11.449}, "sites": [["In", "8b", 0, 0.23, 0], ["Te", "4a", 0, 0, 0.5946], ["Se", "8b", 0, 0.2457, 0.2263]], "relaxed_in": "r²SCAN+rVV10", "starting_structure": "a calculated one, made by putting other elements into a structure from the Materials Project or the Crystallography Open Database and relaxing it with the learned potential PET-OMat"}, "ground_state": {"method": "r²SCAN+rVV10", "program": "dft", "energy_above_hull_meV_per_atom": 7, "magnetic_order": "none"}, "notes_on_the_results": {"notes": ["By Löwdin's projections, In's p orbital along the axis of Vzz holds 0.60 electrons, and the two across it 0.51 each on average. These counts move charge from anions to cations, so they compare only between sites with like neighbours, and to about 0.03 electron. So small an imbalance says little about the gradient."]}, "run_times": {"this_property": ["r²SCAN+rVV10 single point with electric field gradients (10 atoms, 5×5×5 k-mesh): 16 s on 4 vCPUs (AMD EPYC).", "r²SCAN+rVV10 single point (10 atoms, 5×5×5 k-mesh): 18 s on 4 vCPUs (AMD EPYC).", "Together these used 2.3 vCPU-minutes."]}}